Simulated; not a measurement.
{"material": "amorphous SiO₂/largely crystalline HfO₂ with an oxide layer of 50% Yb and 50% Zr, at 3.6×10¹⁴ cations/cm²", "family": "thinner and thicker dipole layers between amorphous silica and largely crystalline hafnia", "design": {"dopant": "Zr", "codopant": "Yb", "share": 50, "cations": 4}, "added_cations_1e14_per_cm2": {"Yb": 1.81, "Zr": 1.81}, "method": "Learned potentials made this structure. NEP89 quenched the two films, and PET-MAD relaxed them, and then, with every mass set to 25 u, melted the middle of the stack at 5000 K, held it at 3200 K for 4.5 ps, cooled it to 1400 K in 9 ps and then to 100 K, and relaxed it. r²SCAN in VASP at 420 eV (PAW, Γ point, dipole correction) then relaxed it for up to 12 steps, towards 0.12 eV/Å. Atoms tagged 0 stayed where the potentials put them, and those tagged 2 moved as one body. A threshold shift is the vacuum step of a blank, which is the same stack with a layer of HfO₂, less this stack's. The learned potential is poor for open 4f shells, so it melted Lu in place of Yb, and only the DFT relaxation tells the two apart. There Yb is trivalent, with its 4f electrons held in the core, so their levels are left out of the gap. Our DFT code has no PAW file of Eu, Gd or Yb with 4f in the core, so VASP calculated these cells. The undoped ones are our DFT code's. The blank's layer has as many cations as this one. What HSE06 adds to the blank is taken from a blank with eight. No cell was tested for whether bonds still join the silica to the hafnia.", "check_against_measurements": "At this dose the method failed its check. With La, Al and Y, mean shifts from the blank were 0.165 V off, where predicting no shift gives 0.166, though the three came out in the measured order. From the stack with no layer, which wasn't the check's zero, they were 0.05 V off. The measured values were interpolated or scaled from other doses, and the other elements and quantities are unchecked at this one. No measured shift was compared for Yb. No measured shift was compared for Zr.", "limits": "There is no silicon channel, gate metal or fixed charge, and the layer was put at the interface by hand. The potentials have no explicit long-range electrostatics. PET-MAD's energies favour large dipoles more than r²SCAN's do, so it probably exaggerates differences between layers. The slab's free faces can set its gap. The melt's height is fixed by an assumed volume for each oxide, which the added thickness mostly repeats.", "note": "This is one small glass. Its step scatters from glass to glass by 0.6 to 1.2 V, depending on the layer, so only the mean of many is a prediction. A state's shares are of its weight inside VASP's PAW spheres, and another division would give other shares.", "zero_of_the_shifts": "The blank only adds HfO₂ to HfO₂, which should shift nothing, yet its vacuum step lies 0.21 ± 0.05 V from that of the stack with no layer, for an unknown cause. So the zero of these shifts is unsure by about that much, and those from the blank were mostly more negative than the measured ones. This layer's mean shift is negative from the blank and positive from the stack with no layer, so the calculation doesn't show which way it moves a threshold.", "threshold_shift_of_all_cells_V": {"mean": -0.121, "standard_error": 0.069, "cells": 128, "mean_from_the_stack_with_no_layer": 0.092}, "r2SCAN": {"vacuum_step_hafnia_less_silica_eV": -0.717, "slab_gap_eV": 3.885, "highest_filled_state_shares": {"Si": 0.0, "O": 0.92, "Hf": 0.07, "Zr": 0.01, "Yb": 0.01}, "lowest_empty_state_shares": {"Si": 0.0, "O": 0.15, "Hf": 0.85, "Zr": 0.0, "Yb": 0.0}, "threshold_shift_V": -0.995, "largest_force_left_eV_per_angstrom": 0.084, "dopants": {"Yb": {"effective_coordination_number": 4.47, "oxygen_bond_angstrom": 2.165, "share_of_its_oxygens_on_Si": 0.12, "share_of_its_oxygens_on_Hf": 0.75}, "Zr": {"effective_coordination_number": 5.2, "oxygen_bond_angstrom": 2.08, "share_of_its_oxygens_on_Si": 0.18, "share_of_its_oxygens_on_Hf": 0.73}}, "Si_O_Si_bridges": 46, "oxygens_on_one_Si": 4, "O_O_bonds": 0}, "structure_from_the_learned_potentials": {"cell_angstrom": [10.5, 10.5, 28.0], "elements": "Si O Si O O O O Si Si Si O Si Si O O O O O Si O O O Si Si O O Si O O Si Si O Si O O O O O Si O O Si O O O O O Si Si O O O O Si Si O O O O O O Si Si O O O O Si O Si O O O Hf Hf O Hf Hf O Hf Hf O O O O O O O O O Hf Hf Hf O O O O O O O Hf Hf Hf Hf O O O O Hf O O O Hf O O Hf O O O O O Hf O O O O O Hf O O O O Hf O Hf Hf Hf Hf O O O O O Hf Zr O O O O Zr Yb O O O Yb", "tags": "11111001000011011001110101010110000100111000010100101100000111001011101122211121121121111122211112121112121211111212221211212212111211111211122111111111111", "positions_angstrom": [[6.399, 6.923, 9.662], [8.335, 9.599, 11.825], [1.729, 4.606, 10.685], [1.168, 1.295, 12.562], [7.235, 0.387, 9.799], [4.228, 0.771, 6.012], [3.615, 0.023, 8.366], [10.202, 6.479, 10.098], [8.544, 1.323, 6.128], [1.654, 8.799, 6.632], [7.317, 7.693, 6.109], [6.32, 3.353, 6.164], [0.212, 2.592, 12.495], [7.49, 3.208, 9.885], [10.498, 6.438, 8.553], [0.929, 5.645, 14.703], [1.059, 6.138, 10.961], [3.289, 8.769, 6.463], [4.272, 9.977, 6.981], [6.65, 8.465, 10.049], [3.14, 9.972, 12.281], [6.748, 6.176, 11.052], [1.027, 1.058, 5.843], [6.015, 3.014, 9.243], [3.034, 5.487, 8.029], [5.19, 2.108, 10.366], [7.544, 6.204, 6.751], [9.627, 7.912, 10.44], [8.376, 9.32, 7.992], [5.622, 1.499, 11.829], [8.068, 2.94, 11.388], [3.107, 3.1, 7.138], [0.102, 6.146, 6.973], [7.594, 2.522, 5.579], [7.888, 10.376, 5.712], [7.238, 0.88, 15.891], [9.104, 5.886, 6.444], [1.35, 9.315, 8.174], [1.82, 0.102, 11.694], [9.804, 10.476, 9.865], [1.228, 3.78, 11.964], [2.081, 4.222, 7.673], [1.308, 1.248, 7.448], [0.946, 4.78, 6.666], [2.177, 1.953, 5.065], [0.665, 9.383, 11.834], [8.712, 1.345, 7.772], [6.965, 9.744, 10.943], [7.343, 9.203, 6.712], [6.665, 4.953, 6.171], [4.886, 1.942, 13.163], [1.139, 9.95, 5.585], [5.677, 10.301, 11.777], [4.055, 5.459, 9.299], [8.544, 0.18, 8.896], [5.803, 9.532, 7.104], [6.145, 2.661, 7.642], [0.892, 7.412, 6.323], [7.179, 6.339, 8.33], [9.607, 2.485, 11.289], [1.419, 3.935, 9.202], [9.754, 9.376, 11.055], [2.012, 0.276, 8.56], [4.918, 3.121, 5.327], [3.294, 5.004, 10.666], [10.025, 1.533, 5.483], [1.875, 0.616, 10.132], [8.077, 5.695, 11.855], [5.246, 4.412, 9.132], [3.613, 2.255, 5.838], [4.794, 6.883, 9.403], [9.143, 5.412, 10.628], [1.995, 9.689, 21.086], [9.001, 8.017, 22.217], [0.262, 5.581, 20.608], [0.249, 6.166, 18.619], [9.012, 2.621, 20.013], [8.057, 7.694, 14.674], [9.01, 4.591, 21.114], [3.735, 3.717, 17.397], [5.207, 8.154, 18.507], [7.252, 6.772, 22.344], [4.051, 1.96, 16.379], [7.16, 1.06, 19.743], [5.499, 1.625, 21.791], [4.742, 4.812, 16.062], [10.497, 8.784, 18.348], [4.971, 7.675, 16.685], [10.176, 8.448, 14.372], [3.154, 7.583, 13.918], [3.742, 0.29, 21.624], [7.243, 0.289, 21.635], [5.498, 8.026, 22.21], [5.686, 3.353, 18.002], [3.719, 3.73, 19.552], [9.857, 2.756, 13.847], [2.282, 2.219, 18.125], [3.754, 9.212, 22.927], [1.713, 10.391, 17.047], [9.002, 1.621, 21.807], [0.058, 9.099, 16.218], [0.263, 5.161, 16.5], [3.515, 0.445, 17.804], [3.762, 5.584, 20.607], [3.702, 6.438, 18.719], [2.001, 1.625, 21.789], [7.338, 5.978, 18.508], [1.99, 7.118, 20.41], [0.435, 1.445, 17.569], [3.849, 1.16, 19.751], [8.894, 1.707, 18.024], [7.234, 8.736, 18.762], [1.97, 2.738, 20.124], [5.512, 4.598, 21.104], [0.319, 3.033, 16.421], [0.241, 0.287, 21.634], [5.492, 7.117, 20.404], [3.751, 6.77, 22.347], [8.778, 4.272, 16.594], [0.247, 9.207, 22.935], [7.207, 1.769, 12.088], [7.452, 0.06, 17.754], [7.241, 9.21, 22.935], [9.56, 6.89, 16.437], [2.011, 4.595, 21.105], [0.252, 6.766, 22.354], [7.339, 3.613, 19.813], [7.267, 5.582, 20.606], [0.24, 3.628, 19.549], [7.086, 6.269, 15.482], [6.894, 3.224, 15.263], [5.5, 9.69, 21.075], [5.522, 1.65, 15.075], [3.378, 9.088, 18.728], [6.781, 4.763, 16.677], [8.814, 7.486, 18.25], [5.576, 2.748, 20.008], [1.998, 8.021, 22.215], [1.72, 7.718, 16.516], [8.44, 9.013, 16.61], [0.364, 1.148, 19.763], [9.004, 7.114, 20.409], [8.995, 9.685, 21.089], [1.806, 7.785, 18.494], [4.548, 9.063, 13.544], [8.698, 6.643, 12.989], [2.23, 4.962, 17.004], [6.451, 8.424, 13.758], [7.791, 4.199, 12.37], [8.864, 2.445, 15.588], [1.052, 7.171, 13.39], [10.004, 0.563, 15.975], [5.452, 10.311, 17.786], [4.628, 10.314, 14.959], [3.451, 6.53, 15.838]]}, "structure_after_r2SCAN": {"cell_angstrom": [10.5, 10.5, 28.0], "elements": "Si O Si O O O O Si Si Si O Si Si O O O O O Si O O O Si Si O O Si O O Si Si O Si O O O O O Si O O Si O O O O O Si Si O O O O Si Si O O O O O O Si Si O O O O Si O Si O O O Hf Hf O Hf Hf O Hf Hf O O O O O O O O O Hf Hf Hf O O O O O O O Hf Hf Hf Hf O O O O Hf O O O Hf O O Hf O O O O O Hf O O O O O Hf O O O O Hf O Hf Hf Hf Hf O O O O O Hf Zr O O O O Zr Yb O O O Yb", "tags": "11111001000011011001110101010110000100111000010100101100000111001011101122211121121121111122211112121112121211111212221211212212111211111211122111111111111", "positions_angstrom": [[6.374, 6.926, 9.644], [8.327, 9.637, 11.819], [1.707, 4.582, 10.662], [1.083, 1.265, 12.556], [7.237, 0.375, 9.796], [4.228, 0.771, 6.012], [3.615, 0.023, 8.366], [10.148, 6.455, 10.079], [8.544, 1.323, 6.128], [1.654, 8.799, 6.632], [7.317, 7.693, 6.109], [6.32, 3.353, 6.164], [0.134, 2.565, 12.414], [7.436, 3.206, 9.868], [10.498, 6.438, 8.553], [0.779, 5.736, 14.508], [0.997, 6.093, 10.942], [3.289, 8.769, 6.463], [4.272, 9.977, 6.981], [6.686, 8.443, 10.059], [3.131, 10.026, 12.182], [6.669, 6.104, 10.999], [1.027, 1.058, 5.843], [5.975, 3.038, 9.21], [3.034, 5.487, 8.029], [5.111, 2.085, 10.223], [7.544, 6.204, 6.751], [9.613, 7.883, 10.494], [8.376, 9.32, 7.992], [5.497, 1.491, 11.695], [8.006, 2.888, 11.358], [3.107, 3.1, 7.138], [0.102, 6.146, 6.973], [7.594, 2.522, 5.579], [7.888, 10.376, 5.712], [6.991, 1.021, 15.613], [9.104, 5.886, 6.444], [1.35, 9.315, 8.174], [1.788, 0.131, 11.651], [9.815, 10.444, 9.835], [1.186, 3.721, 11.898], [2.081, 4.222, 7.673], [1.308, 1.248, 7.448], [0.946, 4.78, 6.666], [2.177, 1.953, 5.065], [0.681, 9.376, 11.755], [8.712, 1.345, 7.772], [6.934, 9.74, 10.955], [7.343, 9.203, 6.712], [6.665, 4.953, 6.171], [4.66, 2.043, 12.921], [1.139, 9.95, 5.585], [5.592, 10.317, 11.674], [4.04, 5.487, 9.302], [8.544, 0.18, 8.896], [5.803, 9.532, 7.104], [6.145, 2.661, 7.642], [0.892, 7.412, 6.323], [7.179, 6.339, 8.33], [9.538, 2.41, 11.199], [1.411, 3.918, 9.18], [9.733, 9.375, 11.047], [2.012, 0.276, 8.56], [4.918, 3.121, 5.327], [3.262, 5.022, 10.657], [10.025, 1.533, 5.483], [1.846, 0.682, 10.106], [8.014, 5.64, 11.77], [5.228, 4.447, 9.106], [3.613, 2.255, 5.838], [4.764, 6.921, 9.391], [9.072, 5.377, 10.531], [1.7, 9.822, 20.679], [8.706, 8.15, 21.809], [-0.033, 5.714, 20.201], [-0.052, 6.313, 18.241], [8.712, 2.775, 19.631], [7.894, 7.755, 14.416], [8.716, 4.724, 20.706], [3.434, 3.785, 17.054], [4.916, 8.257, 18.073], [6.957, 6.905, 21.937], [3.712, 2.056, 16.011], [6.879, 1.196, 19.353], [5.204, 1.758, 21.384], [4.444, 4.92, 15.769], [10.161, 8.934, 18.008], [4.628, 7.882, 16.22], [9.966, 8.563, 14.067], [2.929, 7.594, 13.664], [3.447, 0.423, 21.216], [6.948, 0.422, 21.228], [5.204, 8.159, 21.803], [5.379, 3.376, 17.628], [3.43, 3.861, 19.184], [9.72, 2.818, 13.694], [2.0, 2.307, 17.784], [3.459, 9.345, 22.519], [1.439, 10.467, 16.763], [8.707, 1.754, 21.399], [-0.217, 9.243, 15.881], [-0.016, 5.254, 16.254], [3.254, 0.559, 17.451], [3.467, 5.717, 20.199], [3.438, 6.598, 18.307], [1.706, 1.758, 21.381], [7.017, 6.114, 18.129], [1.695, 7.252, 20.002], [0.165, 1.545, 17.25], [3.574, 1.291, 19.372], [8.623, 1.836, 17.657], [6.944, 8.837, 18.361], [1.677, 2.882, 19.748], [5.217, 4.731, 20.696], [0.034, 3.161, 16.175], [-0.054, 0.42, 21.226], [5.197, 7.251, 19.997], [3.456, 6.903, 21.94], [8.484, 4.4, 16.331], [-0.048, 9.34, 22.528], [7.072, 1.769, 12.057], [7.157, 0.171, 17.428], [6.946, 9.343, 22.528], [9.286, 6.992, 16.08], [1.716, 4.728, 20.698], [-0.043, 6.9, 21.946], [7.04, 3.754, 19.418], [6.972, 5.715, 20.199], [-0.052, 3.766, 19.17], [6.822, 6.382, 15.197], [6.621, 3.354, 14.961], [5.206, 9.823, 20.667], [5.267, 1.779, 14.819], [3.13, 9.222, 18.387], [6.484, 4.868, 16.338], [8.517, 7.598, 17.87], [5.284, 2.884, 19.635], [1.703, 8.154, 21.808], [1.423, 7.863, 16.215], [8.173, 9.115, 16.227], [0.066, 1.296, 19.393], [8.709, 7.247, 20.001], [8.7, 9.818, 20.682], [1.498, 8.046, 18.164], [4.417, 9.016, 13.45], [8.649, 6.621, 12.861], [1.927, 5.03, 16.779], [6.337, 8.439, 13.396], [7.771, 4.161, 12.326], [8.577, 2.559, 15.355], [0.847, 7.227, 13.155], [9.752, 0.684, 15.656], [5.181, 10.432, 17.445], [4.527, 10.415, 14.726], [3.087, 6.577, 15.587]]}, "run_times": ["melt and quench of 2 cells with the learned potential PET-MAD, 64 runs (155 atoms): 2,494 to 3,785 s each on 4 vCPUs (AMD EPYC, Intel Xeon).", "r²SCAN relaxation in VASP, 128 runs (155 atoms): 905 to 5,719 s each on 16 vCPUs (AMD EPYC, Intel Xeon).", "HSE06 single point in VASP, 4 runs (155 atoms): 1,157 to 1,692 s each on 16 vCPUs (AMD EPYC, Intel Xeon)."]}